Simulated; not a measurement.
{"series": "A molecule breaks one of a surface atom's bonds (the etchant: HF; the proton's relay: H₂O; the surface: α-cristobalite SiO₂(101) with 4.9 single silanols per nm²; the site: 1; the atom's bonds to the solid: 3; the kind of bond: an end group's)", "what_changes": "the atom's end groups", "about": "These values are gathered from the members' own records, and the series may have further members that aren't given here. A pair of members is compared in the methods that have both. The methods disagree on it if two put it in opposite orders, each by more than any stated margin, and it's otherwise too close to tell if one is within that margin. Signs are counted likewise. A percentage is null where the mean size is within the margin. Agreement between methods doesn't show that they're right.", "quantities": [{"quantity": "the barrier from the lowest earlier minimum on the surface to the saddle, in eV", "methods_and_checks": [{"for": ["(CF₃), bond to CF₃"], "about": "Plane-wave PAW DFT on slabs in VASP 6.6.1, with no zero-point terms. A learned potential proposed the structures, r²SCAN+rVV10 converged them, and any other method is a single point on those. Where 17 saddles from the same search were set against experiments, mostly for small molecules on silicon and metals, r²SCAN+rVV10's energy from the gas was off by 0.38 eV on average (70% of their mean size), and too low in 16. Against seven measured activation energies of eliminations from silanes, halodisilanes and germanes in the gas, r²SCAN+rVV10 with zero-point terms was off by 0.18 eV on average (8%), and missed our mark on the changes between like reactions (0.28 eV off, or about 100% of their mean size). On those molecules ωB97M-V (7%) and CCSD(T) (5%) met our marks. The highest step of one atom's removal didn't predict the measured activation energies of eight whole etches of Si and SiO₂, and missed our mark. Three of those, all by halogens or their atoms, had a stage for which no path to a stable product was found, and the other five were off by 0.8 eV on average (about 80%). These checks, and any counts of repeated searches, are from calculations in our DFT code, another code. The quickest 26 of 28 steps that were searched afresh in both codes had the same sort of outcome, though in one a search found only a part of the path. Their r²SCAN+rVV10 barriers and other energies differed by a mean 0.018 eV (under 2%), and by at most 0.05 eV but for two reaction energies (0.13 and 0.28 eV), whose searches probably found different products. The other 2 weren't compared. RPBE has no dispersion term, so can put a state that dispersion binds, as it does a large adsorbed molecule, far too high. The methods' agreement is therefore also counted without it."}, {"for": ["(CH₃), bond to CH₃", "(NH₂), bond to NH₂", "(OCH₃), bond to OCH₃", "(SH), bond to SH", "Br, bond to Br", "Cl, bond to Cl", "H, bond to H"], "about": "Plane-wave PAW DFT on slabs in VASP 6.6.1, with no zero-point terms. A learned potential proposed the structures, r²SCAN+rVV10 converged them, and any other method is a single point on those. Where 17 saddles from the same search were set against experiments, mostly for small molecules on silicon and metals, r²SCAN+rVV10's energy from the gas was off by 0.38 eV on average (70% of their mean size), and too low in 16. Against seven measured activation energies of eliminations from silanes, halodisilanes and germanes in the gas, r²SCAN+rVV10 with zero-point terms was off by 0.18 eV on average (8%), and missed our mark on the changes between like reactions (0.28 eV off, or about 100% of their mean size). On those molecules ωB97M-V (7%) and CCSD(T) (5%) met our marks. The highest step of one atom's removal didn't predict the measured activation energies of eight whole etches of Si and SiO₂, and missed our mark. Three of those, all by halogens or their atoms, had a stage for which no path to a stable product was found, and the other five were off by 0.8 eV on average (about 80%). These checks, and any counts of repeated searches, are from calculations in our DFT code, another code. The quickest 26 of 28 steps that were searched afresh in both codes had the same sort of outcome, though in one a search found only a part of the path. Their r²SCAN+rVV10 barriers and other energies differed by a mean 0.018 eV (under 2%), and by at most 0.05 eV but for two reaction energies (0.13 and 0.28 eV), whose searches probably found different products. The other 2 weren't compared. RPBE has no dispersion term, so can put a state that dispersion binds, as it does a large adsorbed molecule, far too high. The methods' agreement is therefore also counted without it. A value “on a cluster” is a hybrid's on the slab, corrected to the named method on a cluster that is cut from it, and so isn't independent of that hybrid's."}], "members": [{"member": "(CF₃), bond to CF₃", "note": "No path was found."}, {"member": "(CH₃), bond to CH₃", "note": "Its own record lists a doubt.", "r²SCAN+rVV10": 2.09, "CCSD(T) on a cluster": 2.37, "HSE06-D3(BJ)": 2.27, "rev-vdW-DF2": 2.12, "RPBE": 2.47, "ωB97M-V on a cluster": 2.23}, {"member": "(NH₂), bond to NH₂", "note": "Its own record lists a doubt. In its adsorbed complex a proton is shared or has passed to a base.", "r²SCAN+rVV10": 0.75, "CCSD(T) on a cluster": 0.88, "HSE06-D3(BJ)": 0.87, "rev-vdW-DF2": 0.72, "RPBE": 0.94, "ωB97M-V on a cluster": 0.81}, {"member": "(OCH₃), bond to OCH₃", "r²SCAN+rVV10": 1.15, "CCSD(T) on a cluster": 1.4, "HSE06-D3(BJ)": 1.37, "rev-vdW-DF2": 1.17, "RPBE": 1.63, "ωB97M-V on a cluster": 1.3}, {"member": "(SH), bond to SH", "note": "It counts from an adsorbed form off the path, in which one gas lies 5.3 Å from the nearest of the surface's reacting atoms, and 0.20 eV of it in r²SCAN+rVV10 is only the rise from there to the path's start.", "r²SCAN+rVV10": 1.22, "CCSD(T) on a cluster": 1.51, "HSE06-D3(BJ)": 1.41, "rev-vdW-DF2": 1.25, "RPBE": 1.44, "ωB97M-V on a cluster": 1.4}, {"member": "Br, bond to Br", "note": "Only a part of the step has a saddle."}, {"member": "Cl, bond to Cl", "r²SCAN+rVV10": 1.09, "CCSD(T) on a cluster": 1.3, "HSE06-D3(BJ)": 1.26, "rev-vdW-DF2": 1.15, "RPBE": 1.53, "ωB97M-V on a cluster": 1.19}, {"member": "H, bond to H", "r²SCAN+rVV10": 1.26, "CCSD(T) on a cluster": 1.57, "HSE06-D3(BJ)": 1.43, "rev-vdW-DF2": 1.3, "RPBE": 1.7, "ωB97M-V on a cluster": 1.42}], "agreement": {"margin": 0.03, "all methods but CCSD(T) on a cluster and RPBE and ωB97M-V on a cluster": {"on_each_member's_sign": {"agree": 6, "disagree": 0}, "on_each_pair's_order": {"agree": 13, "disagree": 0, "too_close_to_tell": 2}}, "all methods": {"on_each_member's_sign": {"agree": 6, "disagree": 0}, "on_each_pair's_order": {"agree": 11, "disagree": 2, "too_close_to_tell": 2}}, "HSE06-D3(BJ) against r²SCAN+rVV10": {"on_each_member's_sign": {"agree": 6, "disagree": 0}, "on_each_pair's_order": {"agree": 14, "disagree": 0, "too_close_to_tell": 1}, "mean_difference": 0.175, "mean_absolute_difference_as_percent_of_the_mean_size": 13.9, "mean_absolute_difference_in_changes_between_members_as_percent_of_their_mean_size": 7.8}, "rev-vdW-DF2 against r²SCAN+rVV10": {"on_each_member's_sign": {"agree": 6, "disagree": 0}, "on_each_pair's_order": {"agree": 14, "disagree": 0, "too_close_to_tell": 1}, "mean_difference": 0.025, "mean_absolute_difference_as_percent_of_the_mean_size": 2.8, "mean_absolute_difference_in_changes_between_members_as_percent_of_their_mean_size": 7.0}, "CCSD(T) on a cluster against r²SCAN+rVV10": {"on_each_member's_sign": {"agree": 6, "disagree": 0}, "on_each_pair's_order": {"agree": 15, "disagree": 0}, "mean_difference": 0.245, "mean_absolute_difference_as_percent_of_the_mean_size": 19.4, "mean_absolute_difference_in_changes_between_members_as_percent_of_their_mean_size": 16.1}, "RPBE against r²SCAN+rVV10": {"on_each_member's_sign": {"agree": 6, "disagree": 0}, "on_each_pair's_order": {"agree": 13, "disagree": 2}, "mean_difference": 0.358, "mean_absolute_difference_as_percent_of_the_mean_size": 28.4, "mean_absolute_difference_in_changes_between_members_as_percent_of_their_mean_size": 29.8}, "ωB97M-V on a cluster against r²SCAN+rVV10": {"on_each_member's_sign": {"agree": 6, "disagree": 0}, "on_each_pair's_order": {"agree": 14, "disagree": 0, "too_close_to_tell": 1}, "mean_difference": 0.132, "mean_absolute_difference_as_percent_of_the_mean_size": 10.4, "mean_absolute_difference_in_changes_between_members_as_percent_of_their_mean_size": 10.9}}}, {"quantity": "the largest rise on the whole way from the reactants to the products, any desorption included, in eV", "methods_and_checks": [{"for": ["(CF₃), bond to CF₃"], "about": "Plane-wave PAW DFT on slabs in VASP 6.6.1, with no zero-point terms. A learned potential proposed the structures, r²SCAN+rVV10 converged them, and any other method is a single point on those. Where 17 saddles from the same search were set against experiments, mostly for small molecules on silicon and metals, r²SCAN+rVV10's energy from the gas was off by 0.38 eV on average (70% of their mean size), and too low in 16. Against seven measured activation energies of eliminations from silanes, halodisilanes and germanes in the gas, r²SCAN+rVV10 with zero-point terms was off by 0.18 eV on average (8%), and missed our mark on the changes between like reactions (0.28 eV off, or about 100% of their mean size). On those molecules ωB97M-V (7%) and CCSD(T) (5%) met our marks. The highest step of one atom's removal didn't predict the measured activation energies of eight whole etches of Si and SiO₂, and missed our mark. Three of those, all by halogens or their atoms, had a stage for which no path to a stable product was found, and the other five were off by 0.8 eV on average (about 80%). These checks, and any counts of repeated searches, are from calculations in our DFT code, another code. The quickest 26 of 28 steps that were searched afresh in both codes had the same sort of outcome, though in one a search found only a part of the path. Their r²SCAN+rVV10 barriers and other energies differed by a mean 0.018 eV (under 2%), and by at most 0.05 eV but for two reaction energies (0.13 and 0.28 eV), whose searches probably found different products. The other 2 weren't compared. RPBE has no dispersion term, so can put a state that dispersion binds, as it does a large adsorbed molecule, far too high. The methods' agreement is therefore also counted without it."}, {"for": ["(CH₃), bond to CH₃", "(NH₂), bond to NH₂", "(OCH₃), bond to OCH₃", "(SH), bond to SH", "Br, bond to Br", "Cl, bond to Cl", "H, bond to H"], "about": "Plane-wave PAW DFT on slabs in VASP 6.6.1, with no zero-point terms. A learned potential proposed the structures, r²SCAN+rVV10 converged them, and any other method is a single point on those. Where 17 saddles from the same search were set against experiments, mostly for small molecules on silicon and metals, r²SCAN+rVV10's energy from the gas was off by 0.38 eV on average (70% of their mean size), and too low in 16. Against seven measured activation energies of eliminations from silanes, halodisilanes and germanes in the gas, r²SCAN+rVV10 with zero-point terms was off by 0.18 eV on average (8%), and missed our mark on the changes between like reactions (0.28 eV off, or about 100% of their mean size). On those molecules ωB97M-V (7%) and CCSD(T) (5%) met our marks. The highest step of one atom's removal didn't predict the measured activation energies of eight whole etches of Si and SiO₂, and missed our mark. Three of those, all by halogens or their atoms, had a stage for which no path to a stable product was found, and the other five were off by 0.8 eV on average (about 80%). These checks, and any counts of repeated searches, are from calculations in our DFT code, another code. The quickest 26 of 28 steps that were searched afresh in both codes had the same sort of outcome, though in one a search found only a part of the path. Their r²SCAN+rVV10 barriers and other energies differed by a mean 0.018 eV (under 2%), and by at most 0.05 eV but for two reaction energies (0.13 and 0.28 eV), whose searches probably found different products. The other 2 weren't compared. RPBE has no dispersion term, so can put a state that dispersion binds, as it does a large adsorbed molecule, far too high. The methods' agreement is therefore also counted without it. A value “on a cluster” is a hybrid's on the slab, corrected to the named method on a cluster that is cut from it, and so isn't independent of that hybrid's."}], "members": [{"member": "(CF₃), bond to CF₃", "note": "No path was found."}, {"member": "(CH₃), bond to CH₃", "note": "Its own record lists a doubt.", "r²SCAN+rVV10": 2.09, "CCSD(T) on a cluster": 2.37, "HSE06-D3(BJ)": 2.27, "rev-vdW-DF2": 2.12, "RPBE": 2.47, "ωB97M-V on a cluster": 2.23}, {"member": "(NH₂), bond to NH₂", "note": "Its own record lists a doubt. In its adsorbed complex a proton is shared or has passed to a base. It includes the relay's own desorption.", "r²SCAN+rVV10": 1.3, "CCSD(T) on a cluster": 1.17, "HSE06-D3(BJ)": 1.24, "rev-vdW-DF2": 1.26, "RPBE": 0.94, "ωB97M-V on a cluster": 1.19}, {"member": "(OCH₃), bond to OCH₃", "note": "It includes the relay's own desorption.", "r²SCAN+rVV10": 1.24, "CCSD(T) on a cluster": 1.4, "HSE06-D3(BJ)": 1.37, "rev-vdW-DF2": 1.2, "RPBE": 1.63, "ωB97M-V on a cluster": 1.3}, {"member": "(SH), bond to SH", "note": "It counts from an adsorbed form off the path, in which one gas lies 5.3 Å from the nearest of the surface's reacting atoms, and 0.20 eV of it in r²SCAN+rVV10 is only the rise from there to the path's start.", "r²SCAN+rVV10": 1.22, "CCSD(T) on a cluster": 1.51, "HSE06-D3(BJ)": 1.41, "rev-vdW-DF2": 1.25, "RPBE": 1.44, "ωB97M-V on a cluster": 1.4}, {"member": "Br, bond to Br", "note": "Only a part of the step has a saddle."}, {"member": "Cl, bond to Cl", "note": "It includes the relay's own desorption.", "r²SCAN+rVV10": 1.14, "CCSD(T) on a cluster": 1.3, "HSE06-D3(BJ)": 1.26, "rev-vdW-DF2": 1.15, "RPBE": 1.53, "ωB97M-V on a cluster": 1.19}, {"member": "H, bond to H", "r²SCAN+rVV10": 1.26, "CCSD(T) on a cluster": 1.57, "HSE06-D3(BJ)": 1.43, "rev-vdW-DF2": 1.3, "RPBE": 1.7, "ωB97M-V on a cluster": 1.42}], "agreement": {"margin": 0.03, "all methods but CCSD(T) on a cluster and RPBE and ωB97M-V on a cluster": {"on_each_member's_sign": {"agree": 6, "disagree": 0}, "on_each_pair's_order": {"agree": 8, "disagree": 3, "too_close_to_tell": 4}}, "all methods": {"on_each_member's_sign": {"agree": 6, "disagree": 0}, "on_each_pair's_order": {"agree": 7, "disagree": 6, "too_close_to_tell": 2}}, "HSE06-D3(BJ) against r²SCAN+rVV10": {"on_each_member's_sign": {"agree": 6, "disagree": 0}, "on_each_pair's_order": {"agree": 8, "disagree": 3, "too_close_to_tell": 4}, "mean_difference": 0.122, "mean_absolute_difference_as_percent_of_the_mean_size": 10.3, "mean_absolute_difference_in_changes_between_members_as_percent_of_their_mean_size": 29.3}, "rev-vdW-DF2 against r²SCAN+rVV10": {"on_each_member's_sign": {"agree": 6, "disagree": 0}, "on_each_pair's_order": {"agree": 11, "disagree": 1, "too_close_to_tell": 3}, "mean_difference": 0.005, "mean_absolute_difference_as_percent_of_the_mean_size": 2.3, "mean_absolute_difference_in_changes_between_members_as_percent_of_their_mean_size": 12.6}, "CCSD(T) on a cluster against r²SCAN+rVV10": {"on_each_member's_sign": {"agree": 6, "disagree": 0}, "on_each_pair's_order": {"agree": 9, "disagree": 4, "too_close_to_tell": 2}, "mean_difference": 0.178, "mean_absolute_difference_as_percent_of_the_mean_size": 16.1, "mean_absolute_difference_in_changes_between_members_as_percent_of_their_mean_size": 54.1}, "RPBE against r²SCAN+rVV10": {"on_each_member's_sign": {"agree": 6, "disagree": 0}, "on_each_pair's_order": {"agree": 8, "disagree": 5, "too_close_to_tell": 2}, "mean_difference": 0.243, "mean_absolute_difference_as_percent_of_the_mean_size": 26.4, "mean_absolute_difference_in_changes_between_members_as_percent_of_their_mean_size": 90.2}, "ωB97M-V on a cluster against r²SCAN+rVV10": {"on_each_member's_sign": {"agree": 6, "disagree": 0}, "on_each_pair's_order": {"agree": 8, "disagree": 3, "too_close_to_tell": 4}, "mean_difference": 0.08, "mean_absolute_difference_as_percent_of_the_mean_size": 8.5, "mean_absolute_difference_in_changes_between_members_as_percent_of_their_mean_size": 37.1}}}, {"quantity": "the saddle's energy from the gas, in eV", "methods_and_checks": [{"for": ["(CF₃), bond to CF₃"], "about": "Plane-wave PAW DFT on slabs in VASP 6.6.1, with no zero-point terms. A learned potential proposed the structures, r²SCAN+rVV10 converged them, and any other method is a single point on those. Where 17 saddles from the same search were set against experiments, mostly for small molecules on silicon and metals, r²SCAN+rVV10's energy from the gas was off by 0.38 eV on average (70% of their mean size), and too low in 16. Against seven measured activation energies of eliminations from silanes, halodisilanes and germanes in the gas, r²SCAN+rVV10 with zero-point terms was off by 0.18 eV on average (8%), and missed our mark on the changes between like reactions (0.28 eV off, or about 100% of their mean size). On those molecules ωB97M-V (7%) and CCSD(T) (5%) met our marks. The highest step of one atom's removal didn't predict the measured activation energies of eight whole etches of Si and SiO₂, and missed our mark. Three of those, all by halogens or their atoms, had a stage for which no path to a stable product was found, and the other five were off by 0.8 eV on average (about 80%). These checks, and any counts of repeated searches, are from calculations in our DFT code, another code. The quickest 26 of 28 steps that were searched afresh in both codes had the same sort of outcome, though in one a search found only a part of the path. Their r²SCAN+rVV10 barriers and other energies differed by a mean 0.018 eV (under 2%), and by at most 0.05 eV but for two reaction energies (0.13 and 0.28 eV), whose searches probably found different products. The other 2 weren't compared. RPBE has no dispersion term, so can put a state that dispersion binds, as it does a large adsorbed molecule, far too high. The methods' agreement is therefore also counted without it."}, {"for": ["(CH₃), bond to CH₃", "(NH₂), bond to NH₂", "(OCH₃), bond to OCH₃", "(SH), bond to SH", "Br, bond to Br", "Cl, bond to Cl", "H, bond to H"], "about": "Plane-wave PAW DFT on slabs in VASP 6.6.1, with no zero-point terms. A learned potential proposed the structures, r²SCAN+rVV10 converged them, and any other method is a single point on those. Where 17 saddles from the same search were set against experiments, mostly for small molecules on silicon and metals, r²SCAN+rVV10's energy from the gas was off by 0.38 eV on average (70% of their mean size), and too low in 16. Against seven measured activation energies of eliminations from silanes, halodisilanes and germanes in the gas, r²SCAN+rVV10 with zero-point terms was off by 0.18 eV on average (8%), and missed our mark on the changes between like reactions (0.28 eV off, or about 100% of their mean size). On those molecules ωB97M-V (7%) and CCSD(T) (5%) met our marks. The highest step of one atom's removal didn't predict the measured activation energies of eight whole etches of Si and SiO₂, and missed our mark. Three of those, all by halogens or their atoms, had a stage for which no path to a stable product was found, and the other five were off by 0.8 eV on average (about 80%). These checks, and any counts of repeated searches, are from calculations in our DFT code, another code. The quickest 26 of 28 steps that were searched afresh in both codes had the same sort of outcome, though in one a search found only a part of the path. Their r²SCAN+rVV10 barriers and other energies differed by a mean 0.018 eV (under 2%), and by at most 0.05 eV but for two reaction energies (0.13 and 0.28 eV), whose searches probably found different products. The other 2 weren't compared. RPBE has no dispersion term, so can put a state that dispersion binds, as it does a large adsorbed molecule, far too high. The methods' agreement is therefore also counted without it. A value “on a cluster” is a hybrid's on the slab, corrected to the named method on a cluster that is cut from it, and so isn't independent of that hybrid's."}], "members": [{"member": "(CF₃), bond to CF₃", "note": "No path was found."}, {"member": "(CH₃), bond to CH₃", "note": "Its own record lists a doubt.", "r²SCAN+rVV10": 0.67, "CCSD(T) on a cluster": 1.17, "HSE06-D3(BJ)": 0.94, "rev-vdW-DF2": 0.8, "RPBE": 1.7, "ωB97M-V on a cluster": 0.97}, {"member": "(NH₂), bond to NH₂", "note": "Its own record lists a doubt. In its adsorbed complex a proton is shared or has passed to a base.", "r²SCAN+rVV10": -0.9, "CCSD(T) on a cluster": -0.53, "HSE06-D3(BJ)": -0.68, "rev-vdW-DF2": -0.81, "RPBE": -0.05, "ωB97M-V on a cluster": -0.66}, {"member": "(OCH₃), bond to OCH₃", "r²SCAN+rVV10": -0.27, "CCSD(T) on a cluster": 0.14, "HSE06-D3(BJ)": 0.0, "rev-vdW-DF2": -0.15, "RPBE": 0.77, "ωB97M-V on a cluster": -0.02}, {"member": "(SH), bond to SH", "r²SCAN+rVV10": -0.19, "CCSD(T) on a cluster": 0.31, "HSE06-D3(BJ)": 0.09, "rev-vdW-DF2": -0.07, "RPBE": 0.67, "ωB97M-V on a cluster": 0.15}, {"member": "Br, bond to Br", "note": "Only a part of the step has a saddle."}, {"member": "Cl, bond to Cl", "r²SCAN+rVV10": -0.32, "CCSD(T) on a cluster": 0.09, "HSE06-D3(BJ)": -0.07, "rev-vdW-DF2": -0.16, "RPBE": 0.74, "ωB97M-V on a cluster": -0.07}, {"member": "H, bond to H", "r²SCAN+rVV10": -0.11, "CCSD(T) on a cluster": 0.37, "HSE06-D3(BJ)": 0.14, "rev-vdW-DF2": 0.0, "RPBE": 0.91, "ωB97M-V on a cluster": 0.18}], "agreement": {"margin": 0.03, "all methods but CCSD(T) on a cluster and RPBE and ωB97M-V on a cluster": {"on_each_member's_sign": {"agree": 3, "disagree": 2, "too_close_to_tell": 1}, "on_each_pair's_order": {"agree": 14, "disagree": 0, "too_close_to_tell": 1}}, "all methods": {"on_each_member's_sign": {"agree": 2, "disagree": 4}, "on_each_pair's_order": {"agree": 11, "disagree": 2, "too_close_to_tell": 2}}, "HSE06-D3(BJ) against r²SCAN+rVV10": {"on_each_member's_sign": {"agree": 3, "disagree": 2, "too_close_to_tell": 1}, "on_each_pair's_order": {"agree": 15, "disagree": 0}, "mean_difference": 0.257, "mean_absolute_difference_as_percent_of_the_mean_size": 62.6, "mean_absolute_difference_in_changes_between_members_as_percent_of_their_mean_size": 4.4}, "rev-vdW-DF2 against r²SCAN+rVV10": {"on_each_member's_sign": {"agree": 5, "disagree": 0, "too_close_to_tell": 1}, "on_each_pair's_order": {"agree": 14, "disagree": 0, "too_close_to_tell": 1}, "mean_difference": 0.122, "mean_absolute_difference_as_percent_of_the_mean_size": 29.7, "mean_absolute_difference_in_changes_between_members_as_percent_of_their_mean_size": 4.8}, "CCSD(T) on a cluster against r²SCAN+rVV10": {"on_each_member's_sign": {"agree": 2, "disagree": 4}, "on_each_pair's_order": {"agree": 15, "disagree": 0}, "mean_difference": 0.445, "mean_absolute_difference_as_percent_of_the_mean_size": 108.5, "mean_absolute_difference_in_changes_between_members_as_percent_of_their_mean_size": 11.6}, "RPBE against r²SCAN+rVV10": {"on_each_member's_sign": {"agree": 2, "disagree": 4}, "on_each_pair's_order": {"agree": 12, "disagree": 2, "too_close_to_tell": 1}, "mean_difference": 0.977, "mean_absolute_difference_as_percent_of_the_mean_size": 238.2, "mean_absolute_difference_in_changes_between_members_as_percent_of_their_mean_size": 18.7}, "ωB97M-V on a cluster against r²SCAN+rVV10": {"on_each_member's_sign": {"agree": 3, "disagree": 2, "too_close_to_tell": 1}, "on_each_pair's_order": {"agree": 14, "disagree": 0, "too_close_to_tell": 1}, "mean_difference": 0.278, "mean_absolute_difference_as_percent_of_the_mean_size": 67.9, "mean_absolute_difference_in_changes_between_members_as_percent_of_their_mean_size": 8.1}}}, {"quantity": "the reaction energy, in eV", "methods_and_checks": [{"for": ["(CF₃), bond to CF₃"], "about": "Plane-wave PAW DFT on slabs in VASP 6.6.1, with no zero-point terms. A learned potential proposed the structures, r²SCAN+rVV10 converged them, and any other method is a single point on those. Where 17 saddles from the same search were set against experiments, mostly for small molecules on silicon and metals, r²SCAN+rVV10's energy from the gas was off by 0.38 eV on average (70% of their mean size), and too low in 16. Against seven measured activation energies of eliminations from silanes, halodisilanes and germanes in the gas, r²SCAN+rVV10 with zero-point terms was off by 0.18 eV on average (8%), and missed our mark on the changes between like reactions (0.28 eV off, or about 100% of their mean size). On those molecules ωB97M-V (7%) and CCSD(T) (5%) met our marks. The highest step of one atom's removal didn't predict the measured activation energies of eight whole etches of Si and SiO₂, and missed our mark. Three of those, all by halogens or their atoms, had a stage for which no path to a stable product was found, and the other five were off by 0.8 eV on average (about 80%). These checks, and any counts of repeated searches, are from calculations in our DFT code, another code. The quickest 26 of 28 steps that were searched afresh in both codes had the same sort of outcome, though in one a search found only a part of the path. Their r²SCAN+rVV10 barriers and other energies differed by a mean 0.018 eV (under 2%), and by at most 0.05 eV but for two reaction energies (0.13 and 0.28 eV), whose searches probably found different products. The other 2 weren't compared. RPBE has no dispersion term, so can put a state that dispersion binds, as it does a large adsorbed molecule, far too high. The methods' agreement is therefore also counted without it."}, {"for": ["(CH₃), bond to CH₃", "(NH₂), bond to NH₂", "(OCH₃), bond to OCH₃", "(SH), bond to SH", "Br, bond to Br", "Cl, bond to Cl", "H, bond to H"], "about": "Plane-wave PAW DFT on slabs in VASP 6.6.1, with no zero-point terms. A learned potential proposed the structures, r²SCAN+rVV10 converged them, and any other method is a single point on those. Where 17 saddles from the same search were set against experiments, mostly for small molecules on silicon and metals, r²SCAN+rVV10's energy from the gas was off by 0.38 eV on average (70% of their mean size), and too low in 16. Against seven measured activation energies of eliminations from silanes, halodisilanes and germanes in the gas, r²SCAN+rVV10 with zero-point terms was off by 0.18 eV on average (8%), and missed our mark on the changes between like reactions (0.28 eV off, or about 100% of their mean size). On those molecules ωB97M-V (7%) and CCSD(T) (5%) met our marks. The highest step of one atom's removal didn't predict the measured activation energies of eight whole etches of Si and SiO₂, and missed our mark. Three of those, all by halogens or their atoms, had a stage for which no path to a stable product was found, and the other five were off by 0.8 eV on average (about 80%). These checks, and any counts of repeated searches, are from calculations in our DFT code, another code. The quickest 26 of 28 steps that were searched afresh in both codes had the same sort of outcome, though in one a search found only a part of the path. Their r²SCAN+rVV10 barriers and other energies differed by a mean 0.018 eV (under 2%), and by at most 0.05 eV but for two reaction energies (0.13 and 0.28 eV), whose searches probably found different products. The other 2 weren't compared. RPBE has no dispersion term, so can put a state that dispersion binds, as it does a large adsorbed molecule, far too high. The methods' agreement is therefore also counted without it. A value “on a cluster” is a hybrid's on the slab, corrected to the named method on a cluster that is cut from it, and so isn't independent of that hybrid's."}], "members": [{"member": "(CF₃), bond to CF₃", "r²SCAN+rVV10": -1.81, "HSE06-D3(BJ)": -1.8, "rev-vdW-DF2": -1.69, "RPBE": -1.95}, {"member": "(CH₃), bond to CH₃", "note": "Its own record lists a doubt. It's to the lowest product found. The path's own is -1.41 eV in r²SCAN+rVV10.", "r²SCAN+rVV10": -1.51, "HSE06-D3(BJ)": -1.36, "rev-vdW-DF2": -1.37, "RPBE": -1.49}, {"member": "(NH₂), bond to NH₂", "note": "Its own record lists a doubt. In its adsorbed complex a proton is shared or has passed to a base. It's to the lowest product found. The path's own is -0.62 eV in r²SCAN+rVV10.", "r²SCAN+rVV10": -0.73, "HSE06-D3(BJ)": -0.64, "rev-vdW-DF2": -0.63, "RPBE": -0.84}, {"member": "(OCH₃), bond to OCH₃", "note": "It's to the lowest product found. The path's own is -0.18 eV in r²SCAN+rVV10.", "r²SCAN+rVV10": -0.28, "HSE06-D3(BJ)": -0.25, "rev-vdW-DF2": -0.23, "RPBE": -0.52}, {"member": "(SH), bond to SH", "note": "It's to the lowest product found. The path's own is -0.76 eV in r²SCAN+rVV10.", "r²SCAN+rVV10": -0.84, "HSE06-D3(BJ)": -0.68, "rev-vdW-DF2": -0.72, "RPBE": -0.95}, {"member": "Br, bond to Br", "note": "Its own record lists a doubt.", "r²SCAN+rVV10": -0.59, "CCSD(T) on a cluster": -0.56, "HSE06-D3(BJ)": -0.43, "rev-vdW-DF2": -0.51, "RPBE": -0.65, "ωB97M-V on a cluster": -0.52}, {"member": "Cl, bond to Cl", "note": "It's to the lowest product found. The path's own is -0.43 eV in r²SCAN+rVV10.", "r²SCAN+rVV10": -0.53, "HSE06-D3(BJ)": -0.42, "rev-vdW-DF2": -0.46, "RPBE": -0.57}, {"member": "H, bond to H", "r²SCAN+rVV10": -1.5, "CCSD(T) on a cluster": -1.43, "HSE06-D3(BJ)": -1.31, "rev-vdW-DF2": -1.36, "RPBE": -1.23, "ωB97M-V on a cluster": -1.4}], "agreement": {"margin": 0.03, "all methods but RPBE and CCSD(T) on a cluster and ωB97M-V on a cluster": {"on_each_member's_sign": {"agree": 8, "disagree": 0}, "on_each_pair's_order": {"agree": 26, "disagree": 0, "too_close_to_tell": 2}}, "all methods": {"on_each_member's_sign": {"agree": 8, "disagree": 0}, "on_each_pair's_order": {"agree": 26, "disagree": 0, "too_close_to_tell": 2}}, "HSE06-D3(BJ) against r²SCAN+rVV10": {"on_each_member's_sign": {"agree": 8, "disagree": 0}, "on_each_pair's_order": {"agree": 26, "disagree": 0, "too_close_to_tell": 2}, "mean_difference": 0.112, "mean_absolute_difference_as_percent_of_the_mean_size": 11.6, "mean_absolute_difference_in_changes_between_members_as_percent_of_their_mean_size": 11.7}, "rev-vdW-DF2 against r²SCAN+rVV10": {"on_each_member's_sign": {"agree": 8, "disagree": 0}, "on_each_pair's_order": {"agree": 27, "disagree": 0, "too_close_to_tell": 1}, "mean_difference": 0.102, "mean_absolute_difference_as_percent_of_the_mean_size": 10.5, "mean_absolute_difference_in_changes_between_members_as_percent_of_their_mean_size": 6.1}, "RPBE against r²SCAN+rVV10": {"on_each_member's_sign": {"agree": 8, "disagree": 0}, "on_each_pair's_order": {"agree": 27, "disagree": 0, "too_close_to_tell": 1}, "mean_difference": -0.0512, "mean_absolute_difference_as_percent_of_the_mean_size": 12.7, "mean_absolute_difference_in_changes_between_members_as_percent_of_their_mean_size": 25.1}, "CCSD(T) on a cluster against r²SCAN+rVV10": {"on_each_member's_sign": {"agree": 2, "disagree": 0}, "on_each_pair's_order": {"agree": 1, "disagree": 0}, "mean_difference": 0.05, "mean_absolute_difference_as_percent_of_the_mean_size": 4.8, "mean_absolute_difference_in_changes_between_members_as_percent_of_their_mean_size": 4.4}, "ωB97M-V on a cluster against r²SCAN+rVV10": {"on_each_member's_sign": {"agree": 2, "disagree": 0}, "on_each_pair's_order": {"agree": 1, "disagree": 0}, "mean_difference": 0.085, "mean_absolute_difference_as_percent_of_the_mean_size": 8.1, "mean_absolute_difference_in_changes_between_members_as_percent_of_their_mean_size": 3.3}}}, {"quantity": "the adsorption energy, in eV", "methods_and_checks": ["Plane-wave PAW DFT on slabs in VASP 6.6.1, with no zero-point terms. A learned potential proposed the structures, r²SCAN+rVV10 converged them, and any other method is a single point on those. Where 17 saddles from the same search were set against experiments, mostly for small molecules on silicon and metals, r²SCAN+rVV10's energy from the gas was off by 0.38 eV on average (70% of their mean size), and too low in 16. Against seven measured activation energies of eliminations from silanes, halodisilanes and germanes in the gas, r²SCAN+rVV10 with zero-point terms was off by 0.18 eV on average (8%), and missed our mark on the changes between like reactions (0.28 eV off, or about 100% of their mean size). On those molecules ωB97M-V (7%) and CCSD(T) (5%) met our marks. The highest step of one atom's removal didn't predict the measured activation energies of eight whole etches of Si and SiO₂, and missed our mark. Three of those, all by halogens or their atoms, had a stage for which no path to a stable product was found, and the other five were off by 0.8 eV on average (about 80%). These checks, and any counts of repeated searches, are from calculations in our DFT code, another code. The quickest 26 of 28 steps that were searched afresh in both codes had the same sort of outcome, though in one a search found only a part of the path. Their r²SCAN+rVV10 barriers and other energies differed by a mean 0.018 eV (under 2%), and by at most 0.05 eV but for two reaction energies (0.13 and 0.28 eV), whose searches probably found different products. The other 2 weren't compared. RPBE has no dispersion term, so can put a state that dispersion binds, as it does a large adsorbed molecule, far too high. The methods' agreement is therefore also counted without it. A value “on a cluster” is a hybrid's on the slab, corrected to the named method on a cluster that is cut from it, and so isn't independent of that hybrid's."], "members": [{"member": "(CH₃), bond to CH₃", "note": "Its own record lists a doubt.", "r²SCAN+rVV10": -1.42, "CCSD(T) on a cluster": -1.2, "HSE06-D3(BJ)": -1.33, "rev-vdW-DF2": -1.32, "RPBE": -0.77, "ωB97M-V on a cluster": -1.26}, {"member": "(NH₂), bond to NH₂", "note": "Its own record lists a doubt. In its adsorbed complex a proton is shared or has passed to a base.", "r²SCAN+rVV10": -1.65, "CCSD(T) on a cluster": -1.4, "HSE06-D3(BJ)": -1.55, "rev-vdW-DF2": -1.53, "RPBE": -0.99, "ωB97M-V on a cluster": -1.47}, {"member": "(OCH₃), bond to OCH₃", "r²SCAN+rVV10": -1.42, "CCSD(T) on a cluster": -1.27, "HSE06-D3(BJ)": -1.37, "rev-vdW-DF2": -1.33, "RPBE": -0.86, "ωB97M-V on a cluster": -1.32}, {"member": "(SH), bond to SH", "r²SCAN+rVV10": -1.41, "CCSD(T) on a cluster": -1.19, "HSE06-D3(BJ)": -1.32, "rev-vdW-DF2": -1.31, "RPBE": -0.77, "ωB97M-V on a cluster": -1.25}, {"member": "Br, bond to Br", "note": "Its own record lists a doubt.", "r²SCAN+rVV10": -1.4, "CCSD(T) on a cluster": -1.2, "HSE06-D3(BJ)": -1.32, "rev-vdW-DF2": -1.31, "RPBE": -0.77, "ωB97M-V on a cluster": -1.25}, {"member": "Cl, bond to Cl", "r²SCAN+rVV10": -1.41, "CCSD(T) on a cluster": -1.2, "HSE06-D3(BJ)": -1.32, "rev-vdW-DF2": -1.31, "RPBE": -0.79, "ωB97M-V on a cluster": -1.26}, {"member": "H, bond to H", "r²SCAN+rVV10": -1.37, "CCSD(T) on a cluster": -1.2, "HSE06-D3(BJ)": -1.29, "rev-vdW-DF2": -1.29, "RPBE": -0.8, "ωB97M-V on a cluster": -1.25}], "agreement": {"margin": 0.03, "all methods but CCSD(T) on a cluster and RPBE and ωB97M-V on a cluster": {"on_each_member's_sign": {"agree": 7, "disagree": 0}, "on_each_pair's_order": {"agree": 7, "disagree": 0, "too_close_to_tell": 14}}, "all methods": {"on_each_member's_sign": {"agree": 7, "disagree": 0}, "on_each_pair's_order": {"agree": 7, "disagree": 0, "too_close_to_tell": 14}}, "HSE06-D3(BJ) against r²SCAN+rVV10": {"on_each_member's_sign": {"agree": 7, "disagree": 0}, "on_each_pair's_order": {"agree": 8, "disagree": 0, "too_close_to_tell": 13}, "mean_difference": 0.0829, "mean_absolute_difference_as_percent_of_the_mean_size": 5.8, "mean_absolute_difference_in_changes_between_members_as_percent_of_their_mean_size": 20.2}, "rev-vdW-DF2 against r²SCAN+rVV10": {"on_each_member's_sign": {"agree": 7, "disagree": 0}, "on_each_pair's_order": {"agree": 7, "disagree": 0, "too_close_to_tell": 14}, "mean_difference": 0.0971, "mean_absolute_difference_as_percent_of_the_mean_size": 6.7, "mean_absolute_difference_in_changes_between_members_as_percent_of_their_mean_size": 16.9}, "CCSD(T) on a cluster against r²SCAN+rVV10": {"on_each_member's_sign": {"agree": 7, "disagree": 0}, "on_each_pair's_order": {"agree": 7, "disagree": 0, "too_close_to_tell": 14}, "mean_difference": 0.203, "mean_absolute_difference_as_percent_of_the_mean_size": 14.1, "mean_absolute_difference_in_changes_between_members_as_percent_of_their_mean_size": 47.2}, "RPBE against r²SCAN+rVV10": {"on_each_member's_sign": {"agree": 7, "disagree": 0}, "on_each_pair's_order": {"agree": 7, "disagree": 0, "too_close_to_tell": 14}, "mean_difference": 0.619, "mean_absolute_difference_as_percent_of_the_mean_size": 43.0, "mean_absolute_difference_in_changes_between_members_as_percent_of_their_mean_size": 53.9}, "ωB97M-V on a cluster against r²SCAN+rVV10": {"on_each_member's_sign": {"agree": 7, "disagree": 0}, "on_each_pair's_order": {"agree": 7, "disagree": 0, "too_close_to_tell": 14}, "mean_difference": 0.146, "mean_absolute_difference_as_percent_of_the_mean_size": 10.1, "mean_absolute_difference_in_changes_between_members_as_percent_of_their_mean_size": 37.1}}}]}